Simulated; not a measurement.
{"formula": "V2SiO4", "space_group": "Pnma", "property": "surface energy and band edges", "of": {"face": "(1 1 0)", "termination": "2 O, with SiO at 0.20 Å beneath it as cut"}, "method": {"name": "r²SCAN+U (U = 1 eV on V) on a slab, with HSE06 for the band edges that are marked so", "program": "dft", "known_error": "Magnets with a gap are untested, and on ten faces of other crystals ionisation energies were on average 0.8 eV too low in r²SCAN and 0.4 eV off in HSE06, and up to 1.7 and 1.1 too low. No slab in those tests had a U."}, "notes": ["The slab was started in the crystal's magnetic order, and no other was tried at the face.", "The band edges are the crystal's own, and leave out the face's states in the gap.", "The moments are sizes, for each element's outermost atoms, however deep those lie. Each is within a sphere whose radius is about 0.4 of its atom's shortest bond, so a change in that bond at the face changes the value by that alone.", "The cut breaks 13.6 V–O (2.15 to 2.23 Å) and 6.8 Si–O (1.64 to 1.65 Å) bonds per nm², for the two new faces together.", "With a U, the d or f electrons at a face may have several states, and no other was sought.", "The slab is bare and stoichiometric. A learned potential (PET-OMat) chose its cut and starting positions, from which r²SCAN+U relaxed it, with its middle held. A reconstruction may have been missed.", "The remaining notes are on the crystal's structure and ground state.", "A non-collinear magnetic order, of which none was calculated, may be lower.", "In our tests on oxides, the gap in r²SCAN with a U missed measured ones by 0.5 eV on average, and was about as often too wide as too narrow.", "r²SCAN+U can choose the wrong magnetic order, or give one to a crystal that really has none."], "caution": "The crystal's structure or ground state is in some doubt; see the notes after the results.", "values": {"surface_energy_J_per_m2": 1.86, "ionisation_energy_eV": 4.76, "electron_affinity_eV": 2.63, "ionisation_energy_hse06_eV": 5.29, "electron_affinity_hse06_eV": 2.28, "gap_at_face_eV": 1.0, "empty_surface_states_below_conduction_bottom_eV": 1.14, "tensile_surface_stress_averaged_over_directions_N_per_m": 1.2, "outer_atoms_move_out_from_slab_middle_A": {"O": -0.41}, "moment_within_spheres_of_topmost_atoms_μB": {"V": 1.34}, "their_moment_within_spheres_in_the_crystal_μB": {"V": 2.27}}, "structure": {"cell": {"a": 10.484, "b": 6.076, "c": 4.862}, "sites": [["V", "4a", 0, 0, 0], ["V", "4c", 0.2274, 0.25, 0.494], ["Si", "4c", 0.4053, 0.25, 0.9281], ["O", "4c", 0.05, 0.25, 0.7066], ["O", "4c", 0.405, 0.25, 0.2605], ["O", "8d", 0.1614, 0.5362, 0.2786]], "relaxed_in": "r²SCAN+U (U = 1 eV on V)", "starting_structure": "a calculated one from the Alexandria database", "slab": {"atoms": 84, "thickness_A": 15.8, "surface_cell": {"a": 4.86, "b": 12.12, "gamma": 90.0}}}, "ground_state": {"method": "r²SCAN+U", "program": "dft", "energy_above_hull_meV_per_atom": 27, "magnetic_order": "antiferromagnetic", "kind_of_order_is_decided_in_this_method": false}, "notes_on_the_results": {"notes": ["Another cut of this face gives 1.66 J/m².", "The remaining notes are on the crystal's structure and ground state.", "The crystal lies 27 meV per atom above another structure of this formula, one from the Materials Project in space group Fd-3m.", "The magnetic order is undecided, since the lowest states are too close to rank with confidence.", "In its magnetic order, a distortion shifts atoms by up to 0.04 Å, which is averaged out in the structure that is given."]}, "run_times": {"this_property": ["The learned potential PET-OMat, first guess at the structure, which DFT may not use (28 atoms): 9 s on 4 vCPUs (Intel Xeon).", "The learned potential PET-OMat, screening and relaxations of candidate slabs, 4 runs: from 97 s (at most 96 atoms, 1 face) to 6.8 min (at most 96 atoms, 9 faces) on 16 vCPUs (AMD EPYC), summing to 16 min.", "r²SCAN+U relaxation in a fixed cell, 9 runs (spin-polarised, cell with vacuum): from 26 s (28 atoms, 12 k-points, 4 steps) to 6.5 min (84 atoms, 24 k-points, 8 steps) on 16 vCPUs (AMD EPYC), summing to 24 min.", "r²SCAN+U single point, 19 runs (spin-polarised): from 17 s (28 atoms, 40 k-points) to 13 min (84 atoms, 72 k-points, cell with vacuum) on 16 vCPUs (AMD EPYC), summing to 45 min.", "r²SCAN+U single point (28 atoms, 6 k-points, spin-polarised, cell with vacuum): 37 s on 4 vCPUs (AMD EPYC).", "r²SCAN+U single point with band energies, 5 runs (spin-polarised): from 14 s (28 atoms, 30 k-points, bands at 1 k-point) to 7.0 min (84 atoms, 60 k-points, bands at 18 k-points, cell with vacuum) on 16 vCPUs (AMD EPYC), summing to 17 min.", "HSE06 single point with band energies (28 atoms, 30 k-points, bands at 3 k-points, spin-polarised): 1.7 min on 16 vCPUs (AMD EPYC).", "HSE06 single point, 4 runs (spin-polarised, cell with vacuum): from 88 s (28 atoms, 6 k-points) to 8.9 min (56 atoms, 10 k-points) on 16 vCPUs (AMD EPYC), summing to 25 min.", "Together these used 34 vCPU-hours.", "These runs were for 5 cuts of its faces together."]}}